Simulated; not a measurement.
{"formula": "BaS", "space_group": "Fm-3m", "property": "point defect", "of": {"defect": "K on Ba's site"}, "method": {"name": "HSE06 supercell at one k-point, with the atoms held where r²SCAN+rVV10 left them after a search in PBEsol, and corrected for its size", "program": "VASP 6.6.1, with our DFT code for the band gap and the permittivities, and pydefect 0.10.1 for the correction", "known_error": "Only two deep acceptors' levels were checked, which were 0.06 and 0.13 eV deeper than measured; it binds localised holes less deeply than our study in r²SCAN, by up to 2 eV in the widest gaps."}, "notes": ["Charges from +3 to −1 were calculated, in a supercell of 54 atoms whose images lie 13.6 Å apart. There, at one mean-value k-point, away from Γ, VASP relaxed 15 defect structures with PBEsol, and then, with r²SCAN+rVV10, the best at each charge that the defect held. A relaxation stops, often at its first step in the second functional, once it is predicted to gain under 4 meV more in the first or 8 meV in the second, and that gain is counted. One that runs out of steps may have up to 50 meV left. The size correction (after Kumagai and Oba) uses a static permittivity of 12.7.", "This K has no valence electron left to give once the defect's charge is −1, so at +1 the further holes are on the host's atoms. Only the nearest neighbours are listed, so longer bonds may be left out.", "The remaining notes are on the crystal's structure and ground state.", "The gap in r²SCAN+rVV10 is typically 20 to 30% too narrow, by our tests."], "caution": "Some of these results are doubtful; see the notes after them.", "structure": {"cell": {"a": 6.392}, "sites": [["Ba", "4a", 0, 0, 0], ["S", "4b", 0.5, 0.5, 0.5]], "relaxed_in": "r²SCAN+rVV10", "starting_structure": "a measured one from the Crystallography Open Database"}, "values": {"host_band_gap_eV": 3.12, "stable_charges": null, "transition_levels": [{"charges": "+1/-1", "above_valence_band_eV": null, "below_conduction_band_eV": null}]}, "ground_state": {"method": "r²SCAN+rVV10", "program": "our DFT code", "energy_above_hull_meV_per_atom": 0, "magnetic_order": "none"}, "notes_on_the_results": {"notes": ["VASP then ran HSE06 on three of the defect's structures and on the perfect cell, with the atoms held. Those are the states that were stable in r²SCAN or might become so, and the hybrid hasn't tested any other charge. The valence-band top is the perfect cell's highest level, moved by r²SCAN's step from its k-point to the true top, and the gap of 3.1 eV is HSE06's by our DFT code.", "As the Fermi level rises through the gap, the defect's charge seems to go from +1 to −1. (+1/−1) isn't settled: at a charge of 0, the study in r²SCAN, with self-interaction taken out, traps its hole, and the hybrid binds it less than that study does, and by under 0.6 eV if at all, on a structure from that study. Whatever that state's energy, the charges +1 and −1 cross 0.32 eV above the valence-band top and 2.79 eV below the conduction-band bottom, so the acceptor level is at least that deep. The charge of +1 may not be stable at all, since the state at a charge of 0 may lie lower.", "Counting from the valence-band top, the study from r²SCAN+rVV10's energies, in the same gap, has (0/−1) at 0.48 eV. That study's energy at a charge of 0 isn't plain r²SCAN's, whose self-interaction tends to spread a carrier. The trapped hole's energy is taken from its orbital, as calculated in the same structure without that carrier.", "At a charge of −1, it has 6 S at 3.26 Å, where Ba had 6 S at 3.20 Å. At a charge of +1, it has 6 S at 2.97 to 3.32 Å, where Ba had 6 S at 3.20 Å, and lies 0.6 Å off the site, and 2 S atoms have moved 1.2 Å towards the defect's site, and two S have formed a bond of 2.14 Å.", "With self-interaction taken out, the study in r²SCAN traps a hole 0.48 eV from the valence-band top, at a charge of 0. Methods can differ by half an eV or more on such a carrier, even on one structure.", "These further numbers aren't settled. A state at a charge of 0 isn't counted, since a carrier is bound less than in r²SCAN with its self-interaction taken out. If it is counted, then by HSE06's own states, at +1, 0 and −1, the metastable (0/−1) lies 0.09 eV above the valence-band top. The energy of so spread a hole depends on the cell. At its one k-point, the perfect crystal's highest filled level lies 0.08 eV below the valence-band top, and the hole gains up to 0.07 eV by exchange with itself.", "No starting structure put a second hole into the first one's distortion, so a state with two may lie lower than any here, which would deepen its level or add one.", "HSE06 often makes so wide a gap too narrow, by a few tenths of an eV or, in the widest, by over 2 eV, so levels may lie further from one edge or both than is given, and one just inside the true gap may be missed."]}, "run_times": {"this_property": ["Our DFT code, r²SCAN single point, 2 runs (2 atoms): 4 s (5×5×5 k-mesh) and 4 s (8×8×8 k-mesh) on 4 vCPUs (AMD EPYC).", "Our DFT code, r²SCAN single point with band energies, 3 runs (2 atoms, 5×5×5 k-mesh): from 3 s (bands at 6 k-points) to 5 s (bands at 47 k-points) on 4 vCPUs (AMD EPYC), summing to 12 s.", "Our DFT code, HSE06 single point with band energies (2 atoms, 5×5×5 k-mesh, bands at 2 k-points): 10 s on 16 vCPUs (Intel Xeon).", "Our DFT code, r²SCAN single point with band energies (2 atoms, 7×7×7 k-mesh, bands at 4 k-points): 4 s on 4 vCPUs (Intel Xeon).", "Our DFT code, r²SCAN DFPT Γ-point phonons, permittivity and Born charges with their ground state (2 atoms, 6×6×6 k-mesh, further k-points of its own for the field's response): 11 s on 4 vCPUs (Intel Xeon).", "pydefect, finite-size charge corrections, 19 runs: 1 to 3 s each on 4 vCPUs (AMD EPYC), summing to 35 s.", "Its runs, timed or not, include those on the perfect crystal, and the semilocal search for the defect's structures."]}}